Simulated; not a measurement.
{"material": "Nb4CoSi", "space_group": "P4/mcc (124)", "method": "Plane-wave PAW DFT in our DFT code, on a perfect, fully ordered crystal, which may really be disordered, or stable only at another pressure or temperature. The main method, r²SCAN, relaxed it at 0 K within its space group, and searched its primitive cell for a lower electronic or magnetic state. Its Fermi surface is in r²SCAN, PBEsol, LAK (the meta-GGA of Lebeda, Aschebrock and Kümmel), HSE06 and r²SCAN with spin–orbit coupling, all from that structure and any moments, with no further search. Spin–orbit coupling is left out unless it's named. The interpolated bands were cut into sheets at a row of energies, for a thermal mean at 295 K, and Chambers's formula was summed over the electrons' semiclassical orbits on them, without magnetic breakdown. Except in any section on phonons, the scattering isn't calculated. Every state is assumed to have either the same mean free path λ or the same relaxation time, whose size then cancels from the weak-field Hall coefficient. In r²SCAN, PBEsol, LAK, HSE06 and r²SCAN with spin–orbit coupling the sheets are the program's coarser ones, since the run with the usual ones failed. The Hall tensors for assumed scattering in r²SCAN, PBEsol, LAK, HSE06 and r²SCAN with spin–orbit coupling, at 295 K, and any bands' parts of them, come instead from further runs, in which our own code summed the weak-field limit of Chambers's formula over the sheets' triangles, with no orbits. Those sheets were cut at the usual accuracy, though in PBEsol, LAK and HSE06 without the program's optional refinement.", "definitions": "The Hall tensor R is that of E = (R B) × J, and is negative for electrons. Its mean is a third of its trace. The Hall density is 1/|eR|, from that mean, and counts the carriers only for a single round pocket. ρλ is the resistivity times an equal path, and its mean is that of the mean conductivity. The Hall mobility is the size of the mean R over the mean resistivity, so in an anisotropic metal it mixes directions. It's left out where the anisotropy is extreme, or puts it above the mobility for every choice of axes. The ballistic conductance is per area of the named plane. x lies along a, y in the plane of a and b, and z at right angles to both.", "tests": "Our tests, as shares of a Hall tensor's largest component (or of 0.5e-10 m³/C, if that is more), for assumed scattering: in the main method, finer meshes and sheets moved about 4,000 metals' tensors at 0 K by a median 0.3%, about one in 100 by over 10%, and the worst by 56%. Our own sum over the triangles stands in for the orbits where the usual sheets failed, where ρλ differs over tenfold between directions, or where the tensors at 0 and 295 K lie very far apart. In PBEsol, VASP with BoltzTraP2 repeated 131 cells of up to 8 atoms within a median 2.5% for equal paths and 5% for equal times, though a tenth were over about 20% off, and the worst 73%. The finer settings moved the mean transverse magnetoresistance at 100 T nm by a median 0.3% of itself and up to 20%, where it's over 0.001%. HSE06's k-mesh is twice as coarse as the others', and neither it nor the phonons' meshes were tested.", "lab_check": "Our Hall coefficients missed their lab check, which was fixed beforehand for equal paths. In 15 nonmagnetic compounds at room temperature, two of them silicides and none an aluminide, the main method's differed from the measured ones by a median 59%, with one sign wrong, and 5 of 14 elements' signs were wrong too. For equal times the compounds' differed by 57%, with no sign wrong. With the phonons' own scattering they differed by 39%, with no sign wrong, in the 14 that gave a value. Most of the measurements are of films or were read off figures, and three doubtful ones were left out. Other studies of three of our worst misses, which we looked for only afterwards, differ from those used by up to tenfold and lie nearer to ours, so these figures may overstate our errors up to twofold.", "series": ["Crystals in P4/mcc with 8 Nb, 2 Si and 2 X in the primitive cell: Hall coefficients"], "doubts": ["Some of these results are doubtful; see the notes after them."], "with_the_phonons'_scattering": "Its phonons weren't calculated, so its stability is unchecked too.", "Hall_coefficient_at_295_K_for_assumed_scattering_1e-10_m3_C": {"r²SCAN": {"equal_mean_free_paths": {"field along a": 2.69, "field along c": -0.501, "mean": 1.63}, "equal_relaxation_times": {"field along a": 2.27, "field along c": 0.452, "mean": 1.66}}, "PBEsol": {"equal_mean_free_paths": {"field along a": 2.81, "field along c": -1.11, "mean": 1.5}, "equal_relaxation_times": {"field along a": 2.52, "field along c": -0.13, "mean": 1.64}}, "LAK": {"equal_mean_free_paths": {"field along a": 2.29, "field along c": 1.06, "mean": 1.88}, "equal_relaxation_times": {"field along a": 1.91, "field along c": 2.38, "mean": 2.06}}, "HSE06": {"equal_mean_free_paths": {"field along a": 2.35, "field along c": 3.09, "mean": 2.6}, "equal_relaxation_times": {"field along a": 1.64, "field along c": 4.41, "mean": 2.56}}, "r²SCAN with spin–orbit coupling": {"equal_mean_free_paths": {"field along a": 2.91, "field along c": 0.46, "mean": 2.09}, "equal_relaxation_times": {"field along a": 2.71, "field along c": 2.04, "mean": 2.49}}}, "its_mean_for_equal_paths": {"sign": "All 5 methods with a value have it positive, though they share that assumption.", "range_across_methods_1e-10_m3_C": 1.1, "as_percent_of_their_mean_size": 57.0}, "from_that_mean": {"r²SCAN": {"sign": "as of holes", "Hall_density_1e22_per_cm3": 3.83, "Hall_density_per_atom": 0.611, "Hall_mobility_for_each_nm_of_path_cm2_V_s": 1.0}, "PBEsol": {"sign": "as of holes", "Hall_density_1e22_per_cm3": 4.16, "Hall_density_per_atom": 0.662, "Hall_mobility_for_each_nm_of_path_cm2_V_s": 0.959}, "LAK": {"sign": "as of holes", "Hall_density_1e22_per_cm3": 3.32, "Hall_density_per_atom": 0.529, "Hall_mobility_for_each_nm_of_path_cm2_V_s": 1.09}, "HSE06": {"sign": "as of holes", "Hall_density_1e22_per_cm3": 2.41, "Hall_density_per_atom": 0.383, "Hall_mobility_for_each_nm_of_path_cm2_V_s": 1.5}, "r²SCAN with spin–orbit coupling": {"sign": "as of holes", "Hall_density_1e22_per_cm3": 2.99, "Hall_density_per_atom": 0.476, "Hall_mobility_for_each_nm_of_path_cm2_V_s": 1.26}}, "by_band_in_r²SCAN_for_equal_paths": {"about": "The bands near the Fermi level, upwards in energy, but for those with next to no part. Two that a screw axis sticks together on a face of the zone count as one.", "bands": [{"percent_of_the_conductivity": 0.2, "part_of_the_mean_Hall_coefficient_1e-10_m3_C": 0.09}, {"percent_of_the_conductivity": 3.9, "part_of_the_mean_Hall_coefficient_1e-10_m3_C": 0.823}, {"percent_of_the_conductivity": 58.2, "part_of_the_mean_Hall_coefficient_1e-10_m3_C": 4.02}, {"percent_of_the_conductivity": 37.2, "part_of_the_mean_Hall_coefficient_1e-10_m3_C": -3.01}, {"percent_of_the_conductivity": 0.4, "part_of_the_mean_Hall_coefficient_1e-10_m3_C": -0.274}, {"percent_of_the_conductivity": 0.0, "part_of_the_mean_Hall_coefficient_1e-10_m3_C": -0.02}]}, "magnetoresistance": {"about": "The rise of the resistivity in a field, in % and to no finer than 0.001, for equal paths. It depends only on the field times the path. A mean is over fields and currents along x, y and z. These values have no lab check.", "transverse_mean": {"r²SCAN": {"100 T nm": 3.0, "1000 T nm": 72.0}, "PBEsol": {"100 T nm": 3.2, "1000 T nm": 76.0}, "LAK": {"100 T nm": 2.9, "1000 T nm": 68.0}, "HSE06": {"100 T nm": 2.6, "1000 T nm": 67.0}, "r²SCAN with spin–orbit coupling": {"100 T nm": 2.8, "1000 T nm": 71.0}}, "longitudinal_mean": {"r²SCAN": {"100 T nm": 1.4, "1000 T nm": 25.0}, "PBEsol": {"100 T nm": 1.3, "1000 T nm": 24.0}, "LAK": {"100 T nm": 1.4, "1000 T nm": 25.0}, "HSE06": {"100 T nm": 1.4, "1000 T nm": 29.0}, "r²SCAN with spin–orbit coupling": {"100 T nm": 1.2, "1000 T nm": 25.0}}, "in_r²SCAN_at_100_T_nm": {"field along x": {"current along x": 1.5, "current along y": 3.5, "current along z": 2.0}, "field along y": {"current along x": 3.5, "current along y": 1.5, "current along z": 2.0}, "field along z": {"current along x": 3.6, "current along y": 3.6, "current along z": 1.0}}}, "Fermi_surface": {"r²SCAN": {"rho_lambda_1e-16_ohm_m2": {"along a": 18.3, "along c": 13.2, "mean": 16.3}, "mean_speed_1e5_m_s": 2.44, "ballistic_conductance_1e15_S_m2": {"(001)": 0.519, "(100)": 0.42, "(110)": 0.424, "(101)": 0.489, "(111)": 0.476}}, "PBEsol": {"rho_lambda_1e-16_ohm_m2": {"along a": 18.1, "along c": 12.3, "mean": 15.7}, "mean_speed_1e5_m_s": 2.3, "ballistic_conductance_1e15_S_m2": {"(001)": 0.549, "(100)": 0.43, "(110)": 0.431, "(101)": 0.514, "(111)": 0.497}}, "LAK": {"rho_lambda_1e-16_ohm_m2": {"along a": 19.1, "along c": 14.3, "mean": 17.2}, "mean_speed_1e5_m_s": 2.48, "ballistic_conductance_1e15_S_m2": {"(001)": 0.484, "(100)": 0.399, "(110)": 0.407, "(101)": 0.458, "(111)": 0.449}}, "HSE06": {"rho_lambda_1e-16_ohm_m2": {"along a": 18.7, "along c": 15.1, "mean": 17.3}, "mean_speed_1e5_m_s": 2.98, "ballistic_conductance_1e15_S_m2": {"(001)": 0.467, "(100)": 0.403, "(110)": 0.411, "(101)": 0.449, "(111)": 0.443}}, "r²SCAN with spin–orbit coupling": {"rho_lambda_1e-16_ohm_m2": {"along a": 18.9, "along c": 13.4, "mean": 16.6}, "mean_speed_1e5_m_s": 2.37, "ballistic_conductance_1e15_S_m2": {"(001)": 0.511, "(100)": 0.408, "(110)": 0.413, "(101)": 0.48, "(111)": 0.466}}}, "at_0_K": {"Hall_coefficient_1e-10_m3_C": {"r²SCAN": {"equal_mean_free_paths": {"field along a": 3.7, "field along c": -0.232, "mean": 2.39}, "equal_relaxation_times": {"field along a": 2.71, "field along c": 0.901, "mean": 2.11}}}, "largest_change_of_a_component_with_finer_meshes_and_sheets_in_r²SCAN": {"equal_mean_free_paths": {"1e-10_m3_C": 0.008, "percent_of_the_largest_component": 0.2}, "equal_relaxation_times": {"1e-10_m3_C": 0.004, "percent_of_the_largest_component": 0.1}}}, "copper_calculated_likewise": {"Hall_coefficient_at_295_K_1e-10_m3_C": {"with_the_phonons'_scattering": {"r²SCAN": -0.399, "PBEsol": -0.389, "RPBE": -0.477}, "equal_mean_free_paths": {"r²SCAN": -0.357, "PBEsol": -0.358, "LAK": -0.35, "HSE06": -0.375}, "equal_relaxation_times": {"r²SCAN": -0.452, "PBEsol": -0.453, "LAK": -0.444, "HSE06": -0.472}}, "transverse_magnetoresistance_at_100_T_nm_percent": {"r²SCAN": 0.027, "PBEsol": 0.027, "LAK": 0.027, "HSE06": 0.028}}, "structure_in_r²SCAN": {"conventional_cell": {"lengths_A": [6.1825, 6.1825, 5.0015], "angles_deg": [90.0, 90.0, 90.0]}, "primitive_vectors_A": [[6.1825, 0.0, 0.0], [0.0, 6.1825, 0.0], [0.0, 0.0, 5.0015]], "fractional_sites": [["Nb", 0.1521, 0.3325, 0.0], ["Nb", 0.8479, 0.6675, 0.0], ["Nb", 0.6675, 0.1521, 0.0], ["Nb", 0.3325, 0.8479, 0.0], ["Nb", 0.8479, 0.3325, 0.5], ["Nb", 0.1521, 0.6675, 0.5], ["Nb", 0.3325, 0.1521, 0.5], ["Nb", 0.6675, 0.8479, 0.5], ["Co", 0.0, 0.0, 0.25], ["Co", 0.0, 0.0, 0.75], ["Si", 0.5, 0.5, 0.25], ["Si", 0.5, 0.5, 0.75]]}, "notes_on_the_results": {"doubts": ["In HSE06 the program warned of a possible lower state, with a gap or unpaired spins, though true metals can get that warning too. None was searched for.", "For a field along at least one axis, the Hall coefficient's sign depends on the scattering.", "In r²SCAN its bands' parts of the mean Hall coefficient for equal paths nearly cancel, so unequal scattering could change even its sign."]}, "run_times": ["r²SCAN relaxation of the crystal, with a search for lower electronic states, in our DFT code (12 atoms): 172 s on 32 vCPUs (AMD EPYC 9755).", "r²SCAN Fermi sheets at 295 K, with their orbits in a magnetic field, in our DFT code, in which at least one calculation stopped for want of memory: 139 s on 16 vCPUs (AMD EPYC).", "r²SCAN Fermi sheets at 295 K, with their orbits in a magnetic field, in our DFT code (12 atoms): 131 s on 16 vCPUs (Intel Xeon).", "r²SCAN Fermi sheets at 0 K, with their orbits in a magnetic field, in our DFT code, 2 runs (12 atoms): 49 to 73 s each on 16 vCPUs (AMD EPYC, Intel Xeon).", "PBEsol Fermi sheets at 295 K, with their orbits in a magnetic field, in our DFT code, in which at least one calculation stopped for want of memory: 48 s on 16 vCPUs (AMD EPYC).", "PBEsol Fermi sheets at 295 K, with their orbits in a magnetic field, in our DFT code (12 atoms): 33 s on 16 vCPUs (AMD EPYC).", "LAK Fermi sheets at 295 K, with their orbits in a magnetic field, in our DFT code, in which at least one calculation stopped for want of memory: 104 s on 16 vCPUs (AMD EPYC).", "LAK Fermi sheets at 295 K, with their orbits in a magnetic field, in our DFT code (12 atoms): 39 s on 16 vCPUs (Intel Xeon).", "HSE06 Fermi sheets at 295 K, with their orbits in a magnetic field, in our DFT code, in which at least one calculation stopped for want of memory: 146 s on 16 vCPUs (AMD EPYC).", "HSE06 Fermi sheets at 295 K, with their orbits in a magnetic field, in our DFT code (12 atoms): 51 s on 16 vCPUs (AMD EPYC 9R45).", "r²SCAN with spin–orbit coupling Fermi sheets at 295 K, with their orbits in a magnetic field, in our DFT code, in which at least one calculation stopped for want of memory: 253 s on 16 vCPUs (AMD EPYC).", "r²SCAN with spin–orbit coupling Fermi sheets at 295 K, with their orbits in a magnetic field, in our DFT code (12 atoms): 122 s on 16 vCPUs (AMD EPYC 9755).", "r²SCAN Fermi sheets at 295 K, for the sum over their triangles, in our DFT code (12 atoms): 175 s on 16 vCPUs (Intel Xeon 6975P-C).", "PBEsol Fermi sheets at 295 K, for the sum over their triangles, in our DFT code (12 atoms): 65 s on 16 vCPUs (Intel Xeon).", "LAK Fermi sheets at 295 K, for the sum over their triangles, in our DFT code (12 atoms): 41 s on 16 vCPUs (AMD EPYC).", "HSE06 Fermi sheets at 295 K, for the sum over their triangles, in our DFT code (12 atoms): 222 s on 16 vCPUs (Intel Xeon).", "r²SCAN with spin–orbit coupling Fermi sheets at 295 K, for the sum over their triangles, in our DFT code, 2 runs (12 atoms): 160 to 458 s each on 16 vCPUs (AMD EPYC)."]}